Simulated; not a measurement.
{"material": "amorphous La₀.₉Hf₀.₁O₁.₅₅ on InAlAs₂", "family": "amorphous insulators on silicon, germanium and other cubic channels", "design": {"channel": "InAlAs2", "host": "La", "guest": "Hf", "share": 0.1, "nitrogen": 0}, "what": "one periodic stack of partly crystallised La₀.₉Hf₀.₁O₁.₅₅ and InAlAs₂(001), with two interfaces", "formula": "Al24Hf5In24La44As40O88", "method": "A stack is periodic, with two abrupt interfaces on InAlAs₂(001), and has no native oxide, interlayer, hydrogen or fixed charge. Both of the channel's faces end in Al and In. The insulator has just enough extra anions to take the electrons of the faces' cut bonds. The channel is an unstrained, ordered cell of eight atoms, and not a random alloy. The insulator was melted and quenched between the faces by the learned potential PET-MAD, with every mass set to 25 u, under restraints that keep the channel whole, its back bonds free of anions, the anions apart and the film unpolarised. Then r²SCAN relaxed it for up to about eight steps at one k-point, with the channel's inner planes held, and lined up the two sides by the potentials at their atoms. The insulator's edges are medians over 6 cells of the glass alone, which PET-MAD quenched and r²SCAN relaxed. They are from PBE0 with 1/ε∞ of exact exchange, in one snapshot of PET-MAD's zero-point and 300 K vibrations. The channel's edges are HSE06's at r²SCAN's lattice, with the valence edge raised as spin–orbit coupling raises r²SCAN's. The code is our DFT code, but for the channel's lattice and spin–orbit shift and the glass's ε∞, which are VASP's.", "check_against_measurements": {"summary": "This method failed its check, against internal photoemission from one group on 12 channels and photoemission from seven groups on silicon. Between channels, a change in the insulator's conduction edge over the channel's valence edge was 0.68 eV off (root mean square), where 0.5 was allowed and predicting no change gives 0.70. A change of insulator was 0.69 eV off for electrons, against 0.64, and 0.87 for holes, against 0.92. Without silica, both were about twice as far off as predicting no change. Against internal photoemission, the conduction edges of insulators other than silica lay 0.5 eV too low on silicon, on average, and 0.5 eV too high on germanium. Barriers for holes were 0.7 eV too high on average, and Al₂O₃'s and HfO₂'s on silicon 0.9 to 2.3 eV too high. Nine of the alloy channels weren't compared, SiGe among them. The channel's gap, which the barrier for electrons subtracts, is unchecked, as are the density, the permittivity and the bonds.", "properties": {}}, "caveats": ["The potential feels no long-range field, and it sets where the ions near the interface end up, and so the interface's dipole. Melting eight pairs again in r²SCAN moved their mean barriers by up to 0.7 eV, and the standard errors leave that out.", "A stack has a gap if r²SCAN gives it over 0.3 eV at its one k-point. The others are averaged in, and the mean is unsound if they are the majority.", "By our own rule, a cell is partly crystallised if its cations' strongest Bragg peak is over half a perfect crystal's. Glassy ones have 0.15 to 0.4 of it, and some lie between.", "The hybrid's gaps of these glasses can miss those of real films by about 2 eV either way. Silica's is 9.9 eV against a measured 8.9 (Afanas'ev and Stesmans, 2000)."], "this_stack": {"electron_barrier_ev": 1.992, "hole_barrier_ev": 1.807, "r2scan_gap_at_one_k_point_ev": 2.037}, "mean_of_all_stacks": {"electron_barrier_ev": 1.807, "hole_barrier_ev": 1.991, "percent_with_a_gap": 100.0}, "partly_crystallised": true, "strongest_bragg_peak_of_the_cations": 0.739, "mean_atom_of_the_channel_faces": {"bonds_to_insulator_anions": 2.0, "bonds_to_insulator_cations": 0.0, "bonds_along_the_face": 0.0, "share_with_under_four_bonds": 0.0}, "largest_force_left_ev_angstrom": 0.093, "quench_ps": 13.8, "structure_from_learned_potential": {"lattice_angstrom": [[11.771, 0.0, 0.0], [0.0, 11.771, 0.0], [0.0, 0.0, 32.787]], "sites_fractional": [["Al", 0.029, 0.0121, 0.4544], ["In", 0.2388, 0.2266, 0.4453], ["Al", 0.0443, 0.512, 0.4514], ["In", 0.2584, 0.7323, 0.4459], ["Al", 0.5293, 0.0403, 0.455], ["In", 0.7512, 0.2553, 0.4453], ["Al", 0.5318, 0.5134, 0.4509], ["In", 0.7448, 0.7284, 0.4489], ["As", 0.1239, 0.3743, 0.4024], ["As", 0.3984, 0.1284, 0.4038], ["As", 0.1205, 0.8723, 0.4068], ["As", 0.4006, 0.6191, 0.4031], ["As", 0.6196, 0.3803, 0.4013], ["As", 0.9014, 0.1294, 0.4083], ["As", 0.6143, 0.878, 0.4117], ["As", 0.9006, 0.6226, 0.4062], ["Al", 0.0032, 0.254, 0.3588], ["In", 0.254, 0.0007, 0.3599], ["Al", 0.0026, 0.7524, 0.3594], ["In", 0.2563, 0.5027, 0.3582], ["Al", 0.5032, 0.2552, 0.3575], ["In", 0.7536, 0.0023, 0.3626], ["Al", 0.5045, 0.7552, 0.3601], ["In", 0.7589, 0.5065, 0.3585], ["As", 0.1142, 0.125, 0.3141], ["As", 0.3858, 0.375, 0.3141], ["As", 0.1142, 0.625, 0.3141], ["As", 0.3858, 0.875, 0.3141], ["As", 0.6142, 0.125, 0.3141], ["As", 0.8858, 0.375, 0.3141], ["As", 0.6142, 0.625, 0.3141], ["As", 0.8858, 0.875, 0.3141], ["Al", 0.0, 0.0, 0.2693], ["In", 0.25, 0.25, 0.2693], ["Al", 0.0, 0.5, 0.2693], ["In", 0.25, 0.75, 0.2693], ["Al", 0.5, 0.0, 0.2693], ["In", 0.75, 0.25, 0.2693], ["Al", 0.5, 0.5, 0.2693], ["In", 0.75, 0.75, 0.2693], ["As", 0.1142, 0.375, 0.2244], ["As", 0.3858, 0.125, 0.2244], ["As", 0.1142, 0.875, 0.2244], ["As", 0.3858, 0.625, 0.2244], ["As", 0.6142, 0.375, 0.2244], ["As", 0.8858, 0.125, 0.2244], ["As", 0.6142, 0.875, 0.2244], ["As", 0.8858, 0.625, 0.2244], ["Al", 0.0, 0.25, 0.1795], ["In", 0.25, 0.0, 0.1795], ["Al", 0.0, 0.75, 0.1795], ["In", 0.25, 0.5, 0.1795], ["Al", 0.5, 0.25, 0.1795], ["In", 0.75, 0.0, 0.1795], ["Al", 0.5, 0.75, 0.1795], ["In", 0.75, 0.5, 0.1795], ["As", 0.1142, 0.125, 0.1346], ["As", 0.3858, 0.375, 0.1346], ["As", 0.1142, 0.625, 0.1346], ["As", 0.3858, 0.875, 0.1346], ["As", 0.6142, 0.125, 0.1346], ["As", 0.8858, 0.375, 0.1346], ["As", 0.6142, 0.625, 0.1346], ["As", 0.8858, 0.875, 0.1346], ["Al", 0.0007, 0.9979, 0.0902], ["In", 0.2549, 0.2484, 0.0915], ["Al", 0.9975, 0.5031, 0.0925], ["In", 0.258, 0.7461, 0.0867], ["Al", 0.4973, 0.9982, 0.0908], ["In", 0.7516, 0.2536, 0.0893], ["Al", 0.4982, 0.5038, 0.0857], ["In", 0.7474, 0.7544, 0.0919], ["As", 0.1219, 0.3842, 0.0517], ["As", 0.3909, 0.1266, 0.0451], ["As", 0.1188, 0.8786, 0.0449], ["As", 0.3907, 0.6306, 0.0319], ["As", 0.6237, 0.3828, 0.0407], ["As", 0.8964, 0.132, 0.0451], ["As", 0.6087, 0.8723, 0.0462], ["As", 0.8921, 0.6364, 0.0497], ["Al", 0.023, 0.2643, 0.0037], ["In", 0.225, 0.0365, 0.0043], ["Al", 0.0185, 0.7366, 0.0005], ["In", 0.222, 0.5104, 0.9978], ["Al", 0.5169, 0.2378, 0.9997], ["In", 0.732, 0.0253, 0.0116], ["Al", 0.535, 0.757, 0.9868], ["In", 0.7491, 0.5375, 0.0023], ["La", 0.0164, 0.4928, 0.6103], ["La", 0.5439, 0.7644, 0.7001], ["Hf", 0.9953, 0.4944, 0.9348], ["O", 0.9142, 0.3982, 0.7367], ["La", 0.28, 0.7598, 0.6061], ["O", 0.6462, 0.6105, 0.5727], ["O", 0.5438, 0.3972, 0.7168], ["O", 0.4042, 0.8814, 0.7329], ["O", 0.2187, 0.2066, 0.6708], ["O", 0.4239, 0.3488, 0.7912], ["O", 0.936, 0.3505, 0.9747], ["O", 0.9172, 0.8649, 0.6289], ["La", 0.5436, 0.7382, 0.8584], ["La", 0.0222, 0.9814, 0.9305], ["La", 0.7823, 0.7377, 0.598], ["Hf", 0.8127, 0.2746, 0.7755], ["La", 0.275, 0.5692, 0.6938], ["O", 0.1381, 0.6119, 0.4746], ["O", 0.8267, 0.7195, 0.505], ["O", 0.7488, 0.9738, 0.9521], ["La", 0.7871, 0.4583, 0.6891], ["O", 0.407, 0.348, 0.8822], ["La", 0.0507, 0.5046, 0.7781], ["O", 0.7321, 0.1473, 0.8119], ["La", 0.7687, 0.7712, 0.7715], ["O", 0.905, 0.3799, 0.5655], ["O", 0.8818, 0.6105, 0.6558], ["O", 0.9828, 0.0684, 0.6833], ["La", 0.8017, 0.9678, 0.6787], ["O", 0.4176, 0.6707, 0.6562], ["O", 0.4448, 0.1393, 0.7308], ["O", 0.4368, 0.1138, 0.6403], ["La", 0.7923, 0.2603, 0.9298], ["O", 0.9511, 0.8258, 0.9668], ["La", 0.0595, 0.26, 0.5321], ["La", 0.5083, 0.5029, 0.6132], ["O", 0.6489, 0.9293, 0.8757], ["O", 0.4576, 0.4361, 0.4865], ["O", 0.9528, 0.9404, 0.4916], ["O", 0.6542, 0.1403, 0.5591], ["O", 0.9213, 0.3862, 0.8956], ["O", 0.6767, 0.8797, 0.5538], ["O", 0.1697, 0.4357, 0.9407], ["La", 0.3022, 0.0287, 0.6926], ["O", 0.3557, 0.8068, 0.8483], ["O", 0.2278, 0.0079, 0.9428], ["O", 0.4399, 0.0927, 0.9164], ["O", 0.14, 0.8591, 0.562], ["O", 0.5848, 0.8109, 0.7965], ["La", 0.5655, 0.995, 0.6012], ["O", 0.3644, 0.4079, 0.655], ["O", 0.68, 0.3837, 0.7944], ["O", 0.9055, 0.1271, 0.888], ["O", 0.9468, 0.6313, 0.5654], ["La", 0.0381, 0.2551, 0.7023], ["La", 0.5381, 0.9933, 0.774], ["O", 0.9091, 0.8444, 0.7256], ["O", 0.0224, 0.6135, 0.8925], ["O", 0.4318, 0.0927, 0.8258], ["O", 0.6652, 0.3714, 0.6372], ["O", 0.9008, 0.6358, 0.8014], ["O", 0.8892, 0.8974, 0.8871], ["O", 0.3922, 0.6175, 0.5661], ["O", 0.3373, 0.7964, 0.4971], ["O", 0.6533, 0.8383, 0.6445], ["La", 0.0242, 0.7478, 0.6788], ["O", 0.118, 0.1736, 0.9795], ["O", 0.9275, 0.3472, 0.6514], ["O", 0.4504, 0.0576, 0.4997], ["O", 0.7172, 0.3342, 0.5018], ["La", 0.8108, 0.5065, 0.5212], ["La", 0.2973, 0.4732, 0.5256], ["La", 0.0575, 0.0023, 0.6104], ["La", 0.5192, 0.7369, 0.5316], ["O", 0.6744, 0.1398, 0.8917], ["O", 0.9061, 0.384, 0.8151], ["La", 0.3074, 0.9765, 0.8789], ["O", 0.1205, 0.8786, 0.7983], ["La", 0.2873, 0.2377, 0.9275], ["O", 0.6184, 0.1462, 0.9781], ["O", 0.621, 0.6132, 0.4741], ["O", 0.1636, 0.3858, 0.5749], ["O", 0.8475, 0.5707, 0.951], ["La", 0.3386, 0.4871, 0.8329], ["O", 0.3951, 0.5966, 0.898], ["O", 0.4367, 0.3602, 0.5687], ["O", 0.2445, 0.2985, 0.5022], ["O", 0.199, 0.1504, 0.8664], ["O", 0.5288, 0.8541, 0.9464], ["O", 0.0982, 0.6305, 0.9764], ["O", 0.9755, 0.4355, 0.4885], ["La", 0.7822, 0.7743, 0.9311], ["O", 0.186, 0.1168, 0.5715], ["O", 0.1713, 0.3697, 0.8197], ["La", 0.017, 0.7548, 0.5161], ["La", 0.281, 0.195, 0.8019], ["O", 0.4308, 0.3209, 0.9686], ["La", 0.2728, 0.7659, 0.7826], ["O", 0.1757, 0.4071, 0.7268], ["Hf", 0.7894, 0.0227, 0.8565], ["O", 0.7373, 0.6871, 0.871], ["O", 0.7553, 0.2351, 0.7203], ["La", 0.9936, 0.7789, 0.8419], ["O", 0.3991, 0.5807, 0.7583], ["Hf", 0.5905, 0.0181, 0.9258], ["La", 0.797, 0.2468, 0.6008], ["O", 0.8573, 0.9302, 0.8086], ["La", 0.3008, 0.2526, 0.6087], ["O", 0.6554, 0.6116, 0.737], ["La", 0.5381, 0.2577, 0.5171], ["O", 0.7016, 0.103, 0.6425], ["O", 0.1912, 0.1028, 0.7488], ["O", 0.6643, 0.3826, 0.8967], ["O", 0.1419, 0.6657, 0.7342], ["O", 0.6672, 0.914, 0.7276], ["La", 0.564, 0.2579, 0.844], ["O", 0.623, 0.6443, 0.9715], ["O", 0.1547, 0.6272, 0.6409], ["La", 0.7811, 0.0191, 0.5212], ["O", 0.9636, 0.1833, 0.781], ["La", 0.3517, 0.3183, 0.7178], ["La", 0.5079, 0.4695, 0.929], ["La", 0.2109, 0.6786, 0.9002], ["Hf", 0.554, 0.4974, 0.7666], ["La", 0.2807, 0.9771, 0.5249], ["O", 0.9187, 0.1149, 0.5647], ["O", 0.6546, 0.1123, 0.4686], ["O", 0.1833, 0.8889, 0.6539], ["La", 0.7811, 0.5063, 0.8484], ["O", 0.1349, 0.0981, 0.4753], ["O", 0.131, 0.8551, 0.8907], ["O", 0.5492, 0.5496, 0.828], ["La", 0.0222, 0.2624, 0.8494], ["La", 0.5898, 0.2203, 0.6823], ["O", 0.1886, 0.6323, 0.8284], ["O", 0.4128, 0.882, 0.5739], ["La", 0.012, 0.9988, 0.7596]]}, "structure_after_r2scan": {"lattice_angstrom": [[11.771, 0.0, 0.0], [0.0, 11.771, 0.0], [0.0, 0.0, 32.787]], "sites_fractional": [["Al", 0.0152, 0.0026, 0.452], ["In", 0.2275, 0.2162, 0.4451], ["Al", 0.0284, 0.5058, 0.4499], ["In", 0.2441, 0.7235, 0.4451], ["Al", 0.515, 0.0348, 0.4528], ["In", 0.739, 0.2486, 0.4456], ["Al", 0.5184, 0.5042, 0.449], ["In", 0.7307, 0.7207, 0.4477], ["As", 0.1174, 0.3692, 0.4024], ["As", 0.3898, 0.1276, 0.4021], ["As", 0.1137, 0.8673, 0.4049], ["As", 0.3918, 0.6169, 0.4021], ["As", 0.6147, 0.3759, 0.3999], ["As", 0.8926, 0.1278, 0.4073], ["As", 0.6056, 0.8734, 0.4102], ["As", 0.8925, 0.6232, 0.4048], ["Al", 0.9989, 0.2511, 0.3588], ["In", 0.2496, 0.9962, 0.3598], ["Al", 0.9982, 0.7491, 0.3587], ["In", 0.2506, 0.4967, 0.3585], ["Al", 0.4995, 0.2521, 0.357], ["In", 0.7486, 0.9982, 0.3631], ["Al", 0.4992, 0.7511, 0.3598], ["In", 0.7554, 0.5026, 0.3586], ["As", 0.1142, 0.125, 0.3141], ["As", 0.3858, 0.375, 0.3141], ["As", 0.1142, 0.625, 0.3141], ["As", 0.3858, 0.875, 0.3141], ["As", 0.6142, 0.125, 0.3141], ["As", 0.8858, 0.375, 0.3141], ["As", 0.6142, 0.625, 0.3141], ["As", 0.8858, 0.875, 0.3141], ["Al", 0.0, 0.0, 0.2693], ["In", 0.25, 0.25, 0.2693], ["Al", 0.0, 0.5, 0.2693], ["In", 0.25, 0.75, 0.2693], ["Al", 0.5, 0.0, 0.2693], ["In", 0.75, 0.25, 0.2693], ["Al", 0.5, 0.5, 0.2693], ["In", 0.75, 0.75, 0.2693], ["As", 0.1142, 0.375, 0.2244], ["As", 0.3858, 0.125, 0.2244], ["As", 0.1142, 0.875, 0.2244], ["As", 0.3858, 0.625, 0.2244], ["As", 0.6142, 0.375, 0.2244], ["As", 0.8858, 0.125, 0.2244], ["As", 0.6142, 0.875, 0.2244], ["As", 0.8858, 0.625, 0.2244], ["Al", 0.0, 0.25, 0.1795], ["In", 0.25, 0.0, 0.1795], ["Al", 0.0, 0.75, 0.1795], ["In", 0.25, 0.5, 0.1795], ["Al", 0.5, 0.25, 0.1795], ["In", 0.75, 0.0, 0.1795], ["Al", 0.5, 0.75, 0.1795], ["In", 0.75, 0.5, 0.1795], ["As", 0.1142, 0.125, 0.1346], ["As", 0.3858, 0.375, 0.1346], ["As", 0.1142, 0.625, 0.1346], ["As", 0.3858, 0.875, 0.1346], ["As", 0.6142, 0.125, 0.1346], ["As", 0.8858, 0.375, 0.1346], ["As", 0.6142, 0.625, 0.1346], ["As", 0.8858, 0.875, 0.1346], ["Al", 0.9985, 0.998, 0.09], ["In", 0.2539, 0.2488, 0.091], ["Al", 0.997, 0.5025, 0.0921], ["In", 0.2544, 0.7481, 0.0867], ["Al", 0.4962, 0.998, 0.0903], ["In", 0.7487, 0.255, 0.0894], ["Al", 0.4958, 0.5034, 0.0854], ["In", 0.7479, 0.7538, 0.0915], ["As", 0.1164, 0.3802, 0.051], ["As", 0.3827, 0.1204, 0.0448], ["As", 0.1099, 0.8734, 0.0446], ["As", 0.3821, 0.6277, 0.033], ["As", 0.6157, 0.3769, 0.0408], ["As", 0.8891, 0.1294, 0.0457], ["As", 0.6049, 0.8686, 0.0463], ["As", 0.8864, 0.6295, 0.0492], ["Al", 0.0115, 0.2615, 0.0038], ["In", 0.2129, 0.033, 0.0037], ["Al", 0.0077, 0.7319, 0.9996], ["In", 0.2112, 0.5076, 0.9965], ["Al", 0.5058, 0.2328, 0.9995], ["In", 0.7261, 0.0214, 0.0104], ["Al", 0.5259, 0.7492, 0.9888], ["In", 0.741, 0.5299, 0.002], ["La", 0.9952, 0.4821, 0.6092], ["La", 0.5228, 0.7519, 0.7002], ["Hf", 0.9813, 0.4853, 0.934], ["O", 0.8869, 0.3833, 0.7356], ["La", 0.2613, 0.7493, 0.6051], ["O", 0.628, 0.5988, 0.5708], ["O", 0.5307, 0.3844, 0.7162], ["O", 0.3825, 0.87, 0.7317], ["O", 0.1962, 0.196, 0.6692], ["O", 0.4086, 0.3376, 0.7905], ["O", 0.9216, 0.3465, 0.9756], ["O", 0.895, 0.8576, 0.6277], ["La", 0.5254, 0.7278, 0.8576], ["La", 0.0057, 0.9731, 0.9295], ["La", 0.7615, 0.7275, 0.599], ["Hf", 0.7924, 0.2604, 0.7747], ["La", 0.2537, 0.5585, 0.6921], ["O", 0.1245, 0.6033, 0.4737], ["O", 0.8091, 0.7108, 0.5035], ["O", 0.7422, 0.9745, 0.9508], ["La", 0.7633, 0.4512, 0.6882], ["O", 0.3917, 0.3388, 0.8821], ["La", 0.0319, 0.493, 0.7765], ["O", 0.7103, 0.133, 0.8116], ["La", 0.7492, 0.76, 0.7711], ["O", 0.8865, 0.3688, 0.5634], ["O", 0.8593, 0.6015, 0.6544], ["O", 0.965, 0.0553, 0.6818], ["La", 0.7808, 0.9618, 0.6791], ["O", 0.3988, 0.6577, 0.6545], ["O", 0.4204, 0.1305, 0.7303], ["O", 0.4159, 0.1023, 0.6394], ["La", 0.7788, 0.2488, 0.9294], ["O", 0.9345, 0.8199, 0.9673], ["La", 0.041, 0.2493, 0.5315], ["La", 0.4896, 0.4924, 0.6121], ["O", 0.6325, 0.9181, 0.8765], ["O", 0.4392, 0.4258, 0.4827], ["O", 0.9354, 0.9293, 0.4875], ["O", 0.6347, 0.1293, 0.5572], ["O", 0.9094, 0.3752, 0.8953], ["O", 0.6553, 0.8684, 0.552], ["O", 0.1564, 0.4315, 0.94], ["La", 0.2802, 0.0188, 0.692], ["O", 0.3361, 0.7956, 0.8487], ["O", 0.2136, 0.0059, 0.9424], ["O", 0.4271, 0.083, 0.9164], ["O", 0.122, 0.8492, 0.5599], ["O", 0.562, 0.7991, 0.7951], ["La", 0.5458, 0.9839, 0.6006], ["O", 0.3485, 0.3952, 0.6542], ["O", 0.6614, 0.3703, 0.7938], ["O", 0.8902, 0.1165, 0.8867], ["O", 0.9259, 0.6216, 0.5643], ["La", 0.0156, 0.2428, 0.7011], ["La", 0.5193, 0.9834, 0.773], ["O", 0.8881, 0.8336, 0.725], ["O", 0.0049, 0.6034, 0.8914], ["O", 0.414, 0.0802, 0.8252], ["O", 0.6449, 0.3621, 0.6361], ["O", 0.8827, 0.6251, 0.8003], ["O", 0.8731, 0.8867, 0.8865], ["O", 0.3714, 0.6084, 0.5638], ["O", 0.3234, 0.7928, 0.4943], ["O", 0.6308, 0.8285, 0.6437], ["La", 0.0047, 0.7389, 0.6778], ["O", 0.1073, 0.1711, 0.9799], ["O", 0.9064, 0.3361, 0.6498], ["O", 0.4322, 0.053, 0.4964], ["O", 0.6955, 0.3279, 0.5004], ["La", 0.7895, 0.4996, 0.5207], ["La", 0.2806, 0.4619, 0.5243], ["La", 0.0374, 0.9928, 0.6101], ["La", 0.5018, 0.7281, 0.5306], ["O", 0.6595, 0.1295, 0.8913], ["O", 0.8881, 0.3718, 0.814], ["La", 0.2903, 0.9677, 0.8783], ["O", 0.1024, 0.8657, 0.7978], ["La", 0.2734, 0.2291, 0.9275], ["O", 0.6075, 0.1407, 0.978], ["O", 0.6081, 0.6039, 0.4718], ["O", 0.1434, 0.3766, 0.5733], ["O", 0.835, 0.5646, 0.9503], ["La", 0.3214, 0.4742, 0.8323], ["O", 0.3797, 0.5885, 0.8977], ["O", 0.4179, 0.3512, 0.5669], ["O", 0.2301, 0.2845, 0.5019], ["O", 0.1833, 0.1425, 0.8659], ["O", 0.5223, 0.8463, 0.9485], ["O", 0.0905, 0.6289, 0.9749], ["O", 0.9526, 0.4292, 0.4848], ["La", 0.7651, 0.7663, 0.9307], ["O", 0.1655, 0.1081, 0.5703], ["O", 0.155, 0.3578, 0.8166], ["La", 0.9994, 0.7447, 0.5157], ["La", 0.2641, 0.1827, 0.8002], ["O", 0.419, 0.3153, 0.9688], ["La", 0.2548, 0.7537, 0.7818], ["O", 0.1517, 0.3977, 0.7238], ["Hf", 0.7719, 0.0115, 0.8563], ["O", 0.72, 0.6762, 0.8709], ["O", 0.7353, 0.205, 0.7209], ["La", 0.9759, 0.7655, 0.8418], ["O", 0.3802, 0.5645, 0.7557], ["Hf", 0.5769, 0.0102, 0.9266], ["La", 0.777, 0.2378, 0.5997], ["O", 0.8376, 0.9183, 0.8082], ["La", 0.2808, 0.2432, 0.6082], ["O", 0.6378, 0.5988, 0.7356], ["La", 0.5184, 0.2477, 0.5161], ["O", 0.6807, 0.0929, 0.6406], ["O", 0.1698, 0.0911, 0.7479], ["O", 0.651, 0.3717, 0.8964], ["O", 0.1228, 0.6567, 0.7327], ["O", 0.6458, 0.9027, 0.7267], ["La", 0.5477, 0.244, 0.844], ["O", 0.6131, 0.6369, 0.9729], ["O", 0.133, 0.6174, 0.6393], ["La", 0.7624, 0.008, 0.5204], ["O", 0.943, 0.1699, 0.7809], ["La", 0.332, 0.3113, 0.7176], ["La", 0.4956, 0.4616, 0.9274], ["La", 0.1961, 0.6694, 0.8991], ["Hf", 0.5367, 0.4839, 0.7661], ["La", 0.2626, 0.9691, 0.5241], ["O", 0.9, 0.1057, 0.5624], ["O", 0.6415, 0.1044, 0.4661], ["O", 0.1633, 0.8774, 0.6526], ["La", 0.7664, 0.4948, 0.8483], ["O", 0.1231, 0.0862, 0.4728], ["O", 0.1159, 0.8467, 0.8914], ["O", 0.5308, 0.54, 0.827], ["La", 0.0062, 0.251, 0.8479], ["La", 0.5696, 0.2088, 0.6816], ["O", 0.1708, 0.6188, 0.827], ["O", 0.3932, 0.872, 0.5721], ["La", 0.9918, 0.9859, 0.7597]]}, "definitions": "The barrier for holes is the channel's valence edge less the insulator's, and that for electrons is the insulator's conduction edge less the channel's. By our own rule, the glass's valence edge passes over one filled level for every 20 anions, which in oxides usually puts it 0.2 to 0.7 eV under the highest, and with nitrogen can put it further. Its conduction edge passes over up to as many empty levels that are spread over fewer than ten atoms.", "run_times": ["r²SCAN and HSE06 on the channel's crystal in our DFT code (8 atoms): 322 s on 16 vCPUs (Intel Xeon).", "melt, quench and vibrations of the glass with PET-MAD, 6 runs (92 atoms): 702 to 2,034 s each on 4 vCPUs (AMD EPYC, Intel Xeon).", "r²SCAN relaxation of the glass in our DFT code, 6 runs (92 atoms): 170 to 773 s each on 16 vCPUs (AMD EPYC, Intel Xeon).", "levels of the glass in our DFT code, once with HSE06 and twice with dielectric-dependent PBE0, 6 runs (92 atoms): 469 to 843 s each on 16 vCPUs (AMD EPYC, Intel Xeon).", "melt and quench of the insulator on the channel with PET-MAD, 10 runs (225 atoms): 493 to 1,191 s each on 16 vCPUs (AMD EPYC, Intel Xeon).", "r²SCAN relaxation of the stack in our DFT code, 10 runs (225 atoms): 322 to 785 s each on 16 vCPUs (AMD EPYC, Intel Xeon)."]}